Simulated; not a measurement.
{"formula": "BeZnGe2As4", "space_group": "I-42m", "property": "point defect", "of": {"defect": "Be vacancy"}, "method": {"name": "r²SCAN supercell at one k-point, searched from several starting structures in PBEsol, corrected for its size, and set against HSE06's band edges", "program": "VASP 6.6.1, with our DFT code for the band edges and the permittivity, and pydefect 0.10.1 for the correction", "known_error": "This sort of defect wasn't checked systematically, but donors' levels deeper than 0.1 eV were 0.4 eV from measured ones on average, and anion vacancies' 0.6 eV; formation energies were 0.5 eV off for Schottky and Frenkel pairs, nearly all in halides, and a like calculation of neutral oxygen vacancies was 0.8 eV off; those tests had no host whose gap r²SCAN closes."}, "notes": ["Charges from +2 to −2 were calculated, in a supercell of 48 atoms whose images lie 10.3 Å apart. There, at one mean-value k-point, away from Γ, VASP relaxed 19 defect structures with PBEsol, and then, with r²SCAN, the best at each charge that the defect held. A relaxation stops, often at its first step in the second functional, once it is predicted to gain under 4 meV more in the first or 8 meV in the second, and that gain is counted. One that runs out of steps may have up to 50 meV left. The size correction (after Kumagai and Oba) uses a static permittivity of 12.9 to 13.2 by axis, from our DFT code's perturbation theory with r²SCAN. That functional gives this crystal a direct gap of only 0.35 eV, so the permittivity is a rough one, from a coarse k-mesh that avoids the points of high symmetry."], "caution": "Some of these results are doubtful; see the notes after them.", "structure": {"cell": {"a": 5.536, "c": 10.987}, "sites": [["Be", "2a", 0, 0, 0], ["Zn", "2b", 0, 0, 0.5], ["Ge", "4d", 0, 0.5, 0.25], ["As", "8i", 0.2367, 0.2367, 0.1157]], "relaxed_in": "r²SCAN", "starting_structure": "a calculated one from the Alexandria database"}, "values": {"host_band_gap_eV": 0.46, "stable_charges": [0, -1], "further_charges_may_be_stable": true, "transition_levels": [{"charges": "0/-1", "above_valence_band_eV": 0.15, "below_conduction_band_eV": 0.31, "kind": "probably a shallow acceptor"}], "formation_energy_with_fermi_level_at_valence_band_top_eV": {"0": 1.8, "-1": 1.96}, "formation_energy_with_fermi_level_in_mid_gap_eV": 1.73, "growth_for_these_energies": {"favours_the_defect": "most", "chemical_potentials_from_elements_at_0_K_eV": {"Be": -0.79}, "in_equilibrium_with": ["the phases into which the crystal would decompose, in its place", "solid BeGeAs₂ from the Materials Project", "solid GeAs₂ from the Materials Project"]}, "opposite_growth": {"chemical_potentials_from_elements_at_0_K_eV": {"Be": -0.16}, "in_equilibrium_with": ["the phases into which the crystal would decompose, in its place", "elemental Ge", "solid BeGeAs₂ from the Materials Project", "solid ZnGeAs₂ from the Materials Project", "solid Zn₃As₂ from the Materials Project"], "adds_to_formation_energy_eV": 0.63}, "unpaired_electrons": {"0": null, "-1": 1}}, "ground_state": {"method": "r²SCAN", "program": "our DFT code", "energy_above_hull_meV_per_atom": 15, "magnetic_order": "none"}, "notes_on_the_results": {"notes": ["Aligned by the mean electrostatic potential, HSE06's valence-band top lies 0.20 eV below r²SCAN's, and its conduction-band bottom 0.17 eV above r²SCAN's, whose gap is 0.09 eV with the supercell's settings. Unless it is said below, a deep level stays put while those edges move, so its depth changes by that edge's shift.", "At a charge of 0 and −1 the hole has a wide orbital made of the band's own states, so that hole's energy is counted from the valence-band top, and moves with it from r²SCAN to HSE06.", "At a charge of −1, with one unpaired electron and 46% of the atoms' spin on two As, its 4 nearest As (at first 2.25 Å away) move about 0.15 Å inwards. At a charge of 0, its 4 nearest As (at first 2.25 Å away) move about 0.15 Å inwards.", "These energies put the crystal 15 meV per atom above its competing phases of other formulas, which is within the functional's error, so it is taken as level with them, which narrows the chemical potentials' range or fixes them.", "The following capture's numbers are only for information, and aren't settled, since a carrier has a wide orbital, which so small a cell confines. At a charge of 0 the defect can capture an electron from the conduction-band bottom, which frees 0.31 eV. The atoms then move, by 1.1 amu^½ Å in mass-weighted distance, and give 0.06 eV to phonons, so the emission peaks at 0.25 eV. They relax too little within the cell for the phonons' energy to be told from noise, but by a classical estimate the band is 0.13 eV wide at half its height at 300 K. As it came, that energy is 33 meV, for a Huang–Rhys factor of 1.9, which is only for information. The two states' parabolas cross 0.24 eV up, which is the classical barrier to capture without light. Any error in HSE06's gap passes into these energies.", "At a charge of 0 or above, the vacancy's holes can bond the anions around it in many ways. So further starting structures brought those anions together, or moved one towards the empty site. The most promising new structures, if any, were also relaxed in r²SCAN, and count where it finds them clearly lower. A still lower one isn't ruled out. The spin isn't settled, since with two unpaired electrons the charge of 0 lies only about 0.08 eV higher than with none.", "These further numbers aren't settled. A state at a charge of +1 isn't counted, since a carrier is too loosely held for this method to be trusted on its energy. If it is counted, then by r²SCAN's own states, at +2, +1, 0, −1 and −2, (+1/0) lies 0.09 eV above the valence-band top. A carrier in a wide orbital is counted from its band edge there, and moves with it from r²SCAN to HSE06. The energy of so spread a hole depends on the cell. At its one k-point, the perfect crystal's highest filled level lies 0.21 eV below the valence-band top.", "The closed shell at a charge of −2 didn't come out stable, but may be, since in r²SCAN the size correction and the valence-band top's move to HSE06's come to over two thirds of its level's height.", "These numbers aren't settled, and are only for information. With the Fermi level at the valence-band top, the formation energy came out at 2.42 eV at a charge of +2.", "With the Fermi level at the valence-band top, the formation energy is 2.51 eV at a charge of −2. By these runs that charge is never stable, and in a larger cell the defect may not keep it.", "The level (0/−1) is probably shallow, since nearly all of its depth is the correction for the cell's size. Each charge's spin was chosen at a k-point that splits degenerate levels, and in PBEsol unless another came close there, so a higher one may be the true one.", "The remaining notes are on the crystal's structure and ground state.", "In r²SCAN, a gap as narrow as this crystal's is often half the real one, or less."]}, "run_times": {"this_property": ["Our DFT code, r²SCAN single point, 2 runs (8 atoms): 6 s (75 k-points) and 9 s (245 k-points) on 4 vCPUs (AMD EPYC).", "Our DFT code, r²SCAN single point with band energies, 4 runs (8 atoms, 147 k-points): from 8 s (bands at 7 k-points) to 17 s (bands at 90 k-points) on 4 vCPUs (AMD EPYC), summing to 41 s.", "Our DFT code, HSE06 single point with band energies, 2 runs (8 atoms, 5×5×5 k-mesh, bands at 3 k-points): 78 to 80 s each on 16 vCPUs (AMD EPYC).", "Our DFT code, r²SCAN DFPT permittivity and Born charges with their ground state (8 atoms, 75 k-points): 11 min on 4 vCPUs (AMD EPYC).", "Our DFT code, r²SCAN DFPT Γ-point phonons with their ground state (8 atoms, 75 k-points): 7.8 min on 16 vCPUs (AMD EPYC).", "pydefect, finite-size charge corrections, 20 runs: 2 to 4 s each on 4 vCPUs, summing to 52 s.", "Its runs, timed or not, include those on the perfect crystal, and any on an element, but not those behind its hull of competing phases."]}}